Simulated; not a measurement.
{"formula": "Ca2AlTaO6", "space_group": "I4/m", "property": "relaxed structure and formation energy", "method": {"name": "r²SCAN", "program": "dft", "known_error": "On oxides and halides in our tests, it missed measured formation enthalpies by 0.07 eV per atom and volumes by 1% on average. Its competing phases and elements may have used any of our builds. Put on one zero, their energies agreed within 0.13 meV per atom in nine of ten, but about one magnetic run in fifty ended in another state."}, "notes": ["A learned potential took the relaxation's first steps, and DFT finished it. No distortion of lower symmetry was looked for, except any that an order of spins or orbitals brings, so the crystal may be unstable against one.", "The values with spin–orbit coupling rest on a further run, with no atom moved. All the others leave it out.", "The hull is built from a list of measured and predicted phases of these elements, in the same method. Most of those were relaxed by a learned potential and then loosely by DFT, which in a few left the potential's cell as it was.", "In our tests the cohesive energies of 22 transition metals missed by 0.4 eV per atom on average, and a compound carries its elements' errors in proportion.", "A label such as O1 counts that element's sites, in the structure's order.", "The formation energy is relative to fcc Ca, fcc Al, bcc Ta and O₂ molecules.", "In a wide-gap oxide of Ti, V, Nb, Ta, Mo or W, the gap in r²SCAN is typically 0 to 15% below the measured edge of absorption, by our tests.", "With spin–orbit coupling a gap in r²SCAN is usually too narrow, so it needn't be nearer the real one than the gap without."], "caution": "Some of these results are doubtful; see the notes after them.", "values": {"formation_energy_eV_per_atom": -3.35, "energy_above_hull_meV_per_atom": 15, "cohesive_energy_eV_per_atom": 6.63, "band_gap_eV": 4.53, "gap_is_direct": false, "least_direct_gap_eV": 4.58, "density_g_per_cm3": 5.75, "volume_Å3_per_atom": 11.1, "magnetic_order": "none", "formation_energy_with_spin_orbit_eV_per_atom": -3.349, "band_gap_with_spin_orbit_eV": 4.43, "least_direct_gap_with_spin_orbit_eV": 4.47, "dimensions_of_bonding": 3, "is_polar": false, "nearest_neighbours_Å": {"Al–O": 1.89, "Ta–O": 1.97, "Ca–O": 2.44}, "neighbours": {"Ca": "12 O (4 at 2.44, 4 at 2.68 and 4 at 3.00 Å) [distorted CaO₁₂ cuboctahedron]", "Al": "6 O (2 at 1.89 and 4 at 1.90 Å) [AlO₆ octahedron]", "Ta": "6 O at 1.97 Å [TaO₆ octahedron]", "O1": "1 Al at 1.89 Å, 1 Ta at 1.97 Å (Al–O–Ta 180°) and 4 Ca at 2.68 Å", "O2": "1 Al at 1.90 Å, 1 Ta at 1.97 Å (Al–O–Ta 156°) and 4 Ca (2 at 2.44 and 2 at 3.00 Å)"}, "shortest_distances_of_other_pairs_Å": {"Ca–Al": 3.3, "Ca–Ta": 3.3, "Ca–Ca": 3.79, "Al–Ta": 3.79}, "lowest_mixture_of_other_formulas": [{"formula": "Ca4Ta2O9", "space_group": "P2_1/c", "share_of_atoms": 0.75, "formation_energy_eV_per_atom": -3.342, "structure_is_from": "the Materials Project"}, {"formula": "Al2O3", "space_group": "R-3c", "share_of_atoms": 0.25, "formation_energy_eV_per_atom": -3.308, "structure_is_from": "the Materials Project"}], "energy_above_that_mixture_meV_per_atom": -16}, "structure": {"cell": {"a": 5.36, "c": 7.723}, "sites": [["Ca", "4d", 0, 0.5, 0.25], ["Al", "2a", 0, 0, 0], ["Ta", "2b", 0, 0, 0.5], ["O", "4e", 0, 0, 0.2448], ["O", "8h", 0.1916, 0.2986, 0]], "relaxed_in": "r²SCAN", "before_relaxation": {"source": "a calculated one, made by putting other elements into a structure from the Materials Project or the Crystallography Open Database and relaxing it with the learned potential PET-OMat", "space_group": "I4/m", "cell": {"a": 5.42, "c": 7.773}, "sites": [["Ca", "4d", 0, 0.5, 0.25], ["Al", "2a", 0, 0, 0], ["Ta", "2b", 0, 0, 0.5], ["O", "4e", 0, 0, 0.2446], ["O", "8h", 0.1911, 0.3, 0]]}}, "notes_on_the_results": {"notes": ["Through its 12 O, Ca shares faces with 6 Ca, 4 Al and 4 Ta, and corners with 12 Ca. Through its 6 O, Al shares faces with 8 Ca, and corners with 6 Ta. Through its 6 O, Ta shares faces with 8 Ca, and corners with 6 Al.", "The crystal lies 15 meV per atom above another structure of this formula, one from OQMD in space group P2_1/c. That structure has a formation energy of −3.365 eV per atom and 11.1 Å³ per atom, and is listed with 20 atoms in its primitive cell. On its own mesh of k-points, that structure's gap is 4.8 eV in r²SCAN.", "No moments survive from a start with parallel spins.", "The band gap is indirect, from a point near k = (0.3, 0.29, 0) to Γ. The least direct gap lies at Γ. Here k is in the reciprocal axes of the conventional cell."]}, "run_times": {"relaxation_and_ground_state": ["The learned potential PET-MAD, first guess at the structure, which DFT may not use (10 atoms): 13 s on 4 vCPUs (AMD EPYC).", "r²SCAN single point, 3 runs (10 atoms): from 5 s (4×4×4 k-mesh) to 10 s (7×7×7 k-mesh) on 4 vCPUs (Intel Xeon), summing to 24 s.", "r²SCAN relaxation (10 atoms, 75 k-points, 5 steps): 6 s on 4 vCPUs (Intel Xeon 6975P-C).", "r²SCAN single point with band energies, 2 runs (10 atoms, 75 k-points): 5 s (bands at 13 k-points) and 12 s (bands at 79 k-points) on 4 vCPUs (Intel Xeon).", "r²SCAN+SOC single point with band energies, 2 runs (10 atoms, 4×4×4 k-mesh): 10 s (with a search for the band edges over many further k-points) and 34 s (bands at 8 k-points) on 4 vCPUs.", "Together these used 6.9 vCPU-minutes."]}}